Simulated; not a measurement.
{"series": "SiHOCH3* → CH3O* + SiH*, on the clean faces of conductors", "what_changes": "the face", "about": "These values are gathered from the members' own records, and the series may have further members that aren't given here. A pair of members is compared in the methods that have both. The methods disagree on it if two put it in opposite orders, each by more than any stated margin, and it's otherwise too close to tell if one is within that margin. Signs are counted likewise. A percentage is null where the mean size is within the margin. Agreement between methods doesn't show that they're right.", "quantities": [{"quantity": "the reaction's energy, in eV", "methods_and_checks": ["Plane-wave PAW DFT. rev-vdW-DF2 made the structures and vibrations, from starts that learned potentials proposed, and r²SCAN+rVV10, optB88-vdW and RPBE are single points on those structures. optB88-vdW is close kin to rev-vdW-DF2, so their agreement shows little, and RPBE has no dispersion, so it binds large fragments too weakly. A star marks what is adsorbed. Each fragment is alone in its cell on a clean face, where a film that grows is crowded and rough. Energies are electronic, with no zero-point energy unless they say so. Against 9 binding energies of H, O and small molecules on Ru, Rh and Ir, derived from measurements, the mean absolute error was 0.33 eV (29% of the mean size) in rev-vdW-DF2, 0.49 (43%) in r²SCAN+rVV10, 0.33 (29%) in optB88-vdW and 0.29 (25%) in RPBE. In rev-vdW-DF2, all of them were too strong. RPBE's error is mostly that of NH₃ and two alkanes, which it binds too weakly or not at all. In rev-vdW-DF2, 7 differences between them of over 0.2 eV (0.61 on average) were 25% off, and 100% had the right sign. So rev-vdW-DF2 missed our pass mark (0.2 eV and 25%, with differences under 50% off and 85% right in sign). Trends between faces are barely tested. No measured case had a halogen, a precursor or a large ligand, or was on Mo or a compound."], "members": [{"member": "HfSi(210)", "rev-vdW-DF2": 0.12, "r²SCAN+rVV10": 0.23, "optB88-vdW": 0.09, "RPBE": -0.05}, {"member": "NbSi₂(10-12)", "note": "SiHOCH3* moves an atom of the slab by 1.12 Å, so it doesn't simply lie on the face as that was cut.", "rev-vdW-DF2": -0.46, "r²SCAN+rVV10": -0.55, "optB88-vdW": -0.4, "RPBE": -0.38}, {"member": "TaSi₂(10-12)", "note": "SiHOCH3* moves an atom of the slab by 1.13 Å, so it doesn't simply lie on the face as that was cut.", "rev-vdW-DF2": -0.33, "r²SCAN+rVV10": -0.42, "optB88-vdW": -0.26, "RPBE": -0.23}, {"member": "ZrSi₂(021)", "rev-vdW-DF2": -0.81, "r²SCAN+rVV10": -0.9, "optB88-vdW": -0.77, "RPBE": -0.85}], "agreement": {"margin": 0.05, "all methods but RPBE": {"on_each_member's_sign": {"agree": 4, "disagree": 0}, "on_each_pair's_order": {"agree": 6, "disagree": 0}}, "all methods": {"on_each_member's_sign": {"agree": 3, "disagree": 0, "too_close_to_tell": 1}, "on_each_pair's_order": {"agree": 6, "disagree": 0}}, "r²SCAN+rVV10 against rev-vdW-DF2": {"on_each_member's_sign": {"agree": 4, "disagree": 0}, "on_each_pair's_order": {"agree": 6, "disagree": 0}, "mean_difference": -0.04, "mean_absolute_difference_as_percent_of_the_mean_size": 22.1, "mean_absolute_difference_in_changes_between_members_as_percent_of_their_mean_size": 20.5}, "optB88-vdW against rev-vdW-DF2": {"on_each_member's_sign": {"agree": 4, "disagree": 0}, "on_each_pair's_order": {"agree": 6, "disagree": 0}, "mean_difference": 0.035, "mean_absolute_difference_as_percent_of_the_mean_size": 11.6, "mean_absolute_difference_in_changes_between_members_as_percent_of_their_mean_size": 11.0}, "RPBE against rev-vdW-DF2": {"on_each_member's_sign": {"agree": 3, "disagree": 0, "too_close_to_tell": 1}, "on_each_pair's_order": {"agree": 6, "disagree": 0}, "mean_difference": -0.0075, "mean_absolute_difference_as_percent_of_the_mean_size": 22.7, "mean_absolute_difference_in_changes_between_members_as_percent_of_their_mean_size": 31.8}}}, {"quantity": "the barrier, as the rise from the reactants to the highest of them, the top and the products, in eV", "methods_and_checks": ["Plane-wave PAW DFT. rev-vdW-DF2 made the structures and vibrations, from starts that learned potentials proposed, and r²SCAN+rVV10, optB88-vdW and RPBE are single points on those structures. optB88-vdW is close kin to rev-vdW-DF2, so their agreement shows little, and RPBE has no dispersion, so it binds large fragments too weakly. A star marks what is adsorbed. Each fragment is alone in its cell on a clean face, where a film that grows is crowded and rough. Energies are electronic, with no zero-point energy unless they say so. Against 15 barriers of small molecules on Ru, Rh, Ir and NiAl, derived from measurements (three are those of functionals that match molecular beams, one of them RPBE), the mean absolute error was 0.41 eV (46% of the mean size) in rev-vdW-DF2, 0.50 (55%) in r²SCAN+rVV10, 0.35 (39%) in optB88-vdW and 0.16 (18%) in RPBE. On average rev-vdW-DF2 put the 7 from the gas 0.56 eV (77%) too low, the 5 splittings on the surface 0.29 eV (31%) too low and the 3 recombinations 0.28 eV (22%) too high. In rev-vdW-DF2, 29 differences between them of over 0.2 eV (0.87 on average) were 58% off, and 86% had the right sign. So rev-vdW-DF2 missed our pass mark (0.2 eV and 25%, with differences under 50% off and 85% right in sign). RPBE met it. Trends between faces are barely tested. No measured case had a halogen, a precursor or a large ligand, or was on Mo or a silicide."], "members": [{"member": "HfSi(210)", "rev-vdW-DF2": 0.41, "r²SCAN+rVV10": 0.46, "optB88-vdW": 0.4, "RPBE": 0.3}, {"member": "NbSi₂(10-12)", "note": "SiHOCH3* moves an atom of the slab by 1.12 Å, so it doesn't simply lie on the face as that was cut.", "rev-vdW-DF2": 0.23, "r²SCAN+rVV10": 0.26, "optB88-vdW": 0.28, "RPBE": 0.3}, {"member": "TaSi₂(10-12)", "note": "SiHOCH3* moves an atom of the slab by 1.13 Å, so it doesn't simply lie on the face as that was cut.", "rev-vdW-DF2": 0.17, "r²SCAN+rVV10": 0.19, "optB88-vdW": 0.21, "RPBE": 0.24}, {"member": "ZrSi₂(021)", "rev-vdW-DF2": 0.49, "r²SCAN+rVV10": 0.6, "optB88-vdW": 0.51, "RPBE": 0.39}], "agreement": {"margin": 0.05, "all methods but RPBE": {"on_each_member's_sign": {"agree": 4, "disagree": 0}, "on_each_pair's_order": {"agree": 6, "disagree": 0}}, "all methods": {"on_each_member's_sign": {"agree": 4, "disagree": 0}, "on_each_pair's_order": {"agree": 5, "disagree": 0, "too_close_to_tell": 1}}, "r²SCAN+rVV10 against rev-vdW-DF2": {"on_each_member's_sign": {"agree": 4, "disagree": 0}, "on_each_pair's_order": {"agree": 6, "disagree": 0}, "mean_difference": 0.0525, "mean_absolute_difference_as_percent_of_the_mean_size": 16.2, "mean_absolute_difference_in_changes_between_members_as_percent_of_their_mean_size": 25.4}, "optB88-vdW against rev-vdW-DF2": {"on_each_member's_sign": {"agree": 4, "disagree": 0}, "on_each_pair's_order": {"agree": 6, "disagree": 0}, "mean_difference": 0.025, "mean_absolute_difference_as_percent_of_the_mean_size": 9.2, "mean_absolute_difference_in_changes_between_members_as_percent_of_their_mean_size": 17.5}, "RPBE against rev-vdW-DF2": {"on_each_member's_sign": {"agree": 4, "disagree": 0}, "on_each_pair's_order": {"agree": 5, "disagree": 0, "too_close_to_tell": 1}, "mean_difference": -0.0175, "mean_absolute_difference_as_percent_of_the_mean_size": 26.9, "mean_absolute_difference_in_changes_between_members_as_percent_of_their_mean_size": 62.3}}}]}